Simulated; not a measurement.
{"formula": "La2Ni3IrAs4", "space_group": "P-4m2", "property": "electric field gradients and quadrupole couplings", "method": {"name": "r²SCAN", "program": "our DFT code", "known_error": "These runs use our DFT code's usual PAW data, as the ground state did."}, "notes": ["The gradients are for atoms at rest. Vzz is the tensor's principal value of largest size. A coupling is the size of eQVzz/h, for the isotope's tabulated quadrupole moment Q (Stone, IAEA, INDC(NDS)-0833, 2021). A site's number counts its element's sites in the structure's order.", "Spin–orbit coupling is left out, which can move the gradients at and beside Ir. In our tests it moved some heavy elements' by next to nothing, and Bi's in Bi₂Se₃ by over half.", "The gradients are those of the magnetic state, whose order, uneven filling of the orbitals or slight distortion can give a site a gradient or an asymmetry that the structure's symmetry forbids. Where it makes a site's atoms differ, the largest is given. An NQR line leaves out the hyperfine field of that order, which would split it.", "The gradient at Ir depends on how its open d shell is filled, which spin–orbit coupling, left out here, can change. In our tests on four salts of Fe with nearly degenerate d orbitals, the splittings were mostly 1.6 to 3 times too large.", "The remaining notes are on the crystal's structure and ground state.", "r²SCAN can give a metal moments that are too large, or that the real one lacks, and can choose the wrong order."], "caution": "Some of these results are doubtful; see the notes after them.", "values": {"sites": {"La": {"Vzz_1e21_V_per_m2": 2.21, "asymmetry": 0.67, "isotope": "139La", "quadrupole_coupling_size_MHz": 11.0, "highest_NQR_line_MHz": 2.25}, "Ni1": {"Vzz_1e21_V_per_m2": -7.63, "asymmetry": 0.0, "isotope": "61Ni", "quadrupole_coupling_size_MHz": 29.9, "highest_NQR_line_MHz": 14.9}, "Ni2": {"Vzz_1e21_V_per_m2": 0.84, "asymmetry": 0.48, "isotope": "61Ni", "quadrupole_coupling_size_MHz": 3.28, "highest_NQR_line_MHz": 1.7}, "Ir": {"Vzz_1e21_V_per_m2": -13.1, "asymmetry": 0.0, "Vzz_axis": "along c", "isotope": "191Ir", "quadrupole_coupling_size_MHz": 258, "highest_NQR_line_MHz": 129}, "As1": {"Vzz_1e21_V_per_m2": -11.8, "asymmetry": 0.0, "isotope": "75As", "quadrupole_coupling_size_MHz": 89.0, "highest_NQR_line_MHz": 44.5}, "As2": {"Vzz_1e21_V_per_m2": -11.8, "asymmetry": 0.0, "isotope": "75As", "quadrupole_coupling_size_MHz": 88.5, "highest_NQR_line_MHz": 44.2}, "As3": {"Vzz_1e21_V_per_m2": 0.64, "asymmetry": 0.81, "isotope": "75As", "quadrupole_coupling_size_MHz": 4.78, "highest_NQR_line_MHz": 2.64}}}, "structure": {"cell": {"a": 4.257, "c": 9.651}, "sites": [["La", "2g", 0, 0.5, 0.2541], ["Ni", "1a", 0, 0, 0], ["Ni", "2g", 0, 0.5, 0.6124], ["Ir", "1b", 0.5, 0.5, 0], ["As", "1c", 0.5, 0.5, 0.5], ["As", "1d", 0, 0, 0.5], ["As", "2g", 0, 0.5, 0.8615]], "relaxed_in": "r²SCAN", "starting_structure": "a calculated one from the Alexandria database"}, "ground_state": {"method": "r²SCAN", "program": "our DFT code", "energy_above_hull_meV_per_atom": null, "magnetic_order": "ferromagnetic", "kind_of_order_is_decided_in_this_method": false}, "notes_on_the_results": {"notes": ["By Löwdin's projections in our DFT code, Ir's d orbitals hold 8.12 electrons, and dxy + dx²−y² − (dxz + dyz)/2 − dz² is −0.07, with z along the axis of Vzz. These counts move charge from anions to cations, so they compare only between sites with like neighbours, and to about 0.03 electron. A positive imbalance makes Vzz more positive, but uneven p orbitals, which aren't counted, often outweigh it.", "The gradient at Ir is less sure than the known error says.", "The gradient at Ni1 and Ni2 is less sure than the known error says. In our repeats of gradients over 0.3 × 10²¹ V/m² that passed our other checks, our DFT code's and VASP's sizes differed by over a quarter at 17 of 48 sites of Ni, against 4% of the sites of most other elements.", "At La, Ni1, Ni2, As1, As2 and As3, a coarser mesh of k-points may change the gradient by up to a quarter, or by 0.04 × 10²¹ V/m² where it is small.", "Where the asymmetry is near 1, Vzz's sign and axis say little.", "The remaining notes are on the crystal's structure and ground state.", "The magnetic order is undecided, since the lowest states are too close to rank with confidence.", "We don't give the energy above the hull, which is in doubt."]}, "run_times": {"this_property": ["Our DFT code, r²SCAN single point with electric field gradients (10 atoms, 2,250 k-points, spin-polarised): 5.6 min on 16 vCPUs (Intel Xeon).", "Our DFT code, r²SCAN single point with electric field gradients on a coarser k-mesh as a check, 3 runs (10 atoms, 1,152 k-points, spin-polarised): 4.4 to 12 min each on 4 vCPUs (Intel Xeon), summing to 25 min.", "Our DFT code, r²SCAN search for the lowest filling of the orbitals with electric field gradients on a coarser k-mesh as a check (10 atoms, 1,152 k-points, spin-polarised): 17 min on 4 vCPUs (Intel Xeon).", "Our DFT code, r²SCAN single point (10 atoms, 512 k-points, spin-polarised): 64 s on 16 vCPUs (AMD EPYC).", "Together these used 4.6 vCPU-hours."]}}